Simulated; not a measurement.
{"formula": "MgMn2S4", "space_group": "I4_1/amd", "property": "orbital make-up of the electronic states", "method": {"name": "r²SCAN, with Löwdin's projections of the states", "program": "our DFT code", "known_error": "In our tests on 61 crystals, our DFT code and VASP agreed within 0.05 eV on a centre and 1 point on a share nine times in ten, but another choice of orbitals often changes a share by 10 to 60% of itself, and typically moves a centre by 0.1 eV, or by 0.3 for an early metal's d and 0.7 for a metal's p."}, "notes": ["Our DFT code projects the states on free atoms' orbitals, made orthogonal by Löwdin's method, and our own script averages over energy, so counts and shares are approximate.", "A shell's centre is the mean energy of the middle 80% of its filled states, over all its element's atoms, and its marks are the means around their 10% and 90% points. Its count includes its share of the bonds, so a formally empty shell has one too.", "Energies are from the valence-band top, and states are counted down to −12 eV, or −17 for S 3p. A shell may have gaps between its marks, so its centre is a mean and needn't be a level. Weight in a distant band can pull a mark far out, and the centre too.", "The shares of the highest filled and the lowest empty state are means over any states that are degenerate with them. Those within 0.3 eV can differ, since a flatter band nearby can outweigh that state.", "The rest of the states lies in shells that aren't named, such as most elements' outer s, or in no orbital, as between the atoms. Most metals' empty p shells aren't projected on, so their neighbours' counts and shares take in part of that weight.", "The remaining notes are on the crystal's structure and ground state.", "r²SCAN can choose the wrong magnetic order, or give one to a crystal that really has none."], "caution": "The crystal's structure or ground state is in some doubt; see the notes after the results.", "structure": {"origin_choice": 2, "cell": {"a": 6.927, "c": 11.432}, "sites": [["Mg", "4a", 0, 0.75, 0.125], ["Mn", "8d", 0, 0, 0.5], ["S", "16h", 0, 0.0196, 0.2624]], "relaxed_in": "r²SCAN", "starting_structure": "a calculated one from the Materials Project"}, "values": {"filled_shells": {"Mn 3d": {"electrons_per_atom": 5.2, "centre_eV": -3.23, "lower_mark_eV": -4.7, "upper_mark_eV": -1.4}, "S 3p": {"electrons_per_atom": 5.0, "centre_eV": -3.01, "lower_mark_eV": -5.0, "upper_mark_eV": -1.1}}, "shares_within_0.3_eV_of_the_valence_band_top_percent": {"S 3p": 62, "Mn 3d": 33, "the rest": 4}, "shares_within_0.3_eV_of_the_conduction_band_bottom_percent": {"S 3p": 53, "Mn 3d": 38, "the rest": 9}, "shares_of_the_highest_filled_state_percent": {"S 3p": 65, "Mn 3d": 31, "the rest": 3}, "shares_of_the_lowest_empty_state_percent": {"S 3p": 49, "Mn 3d": 40, "the rest": 10}}, "ground_state": {"method": "r²SCAN", "program": "our DFT code", "energy_above_hull_meV_per_atom": 47, "magnetic_order": "antiferromagnetic"}, "notes_on_the_results": {"notes": ["The remaining notes are on the crystal's structure and ground state.", "In rougher runs, whose k-points may differ, another magnetic order lies only 3.9 meV per Mn above the one that is given, and has a gap in r²SCAN that is about 0.6 eV wider.", "In its magnetic order, a distortion strains the crystal by up to 0.8% and shifts atoms by up to 0.01 Å, which is averaged out in the structure that is given.", "Calculated moments can open a gap as narrow as this crystal's in one that is really a metal, as r²SCAN's do in TaSe₂, though a real gap may also be wider."]}, "run_times": {"this_property": ["Our DFT code, r²SCAN single point with density of states (14 atoms, 5×5×5 k-mesh, 10×10×10 k-mesh for the density of states, spin-polarised): 1.8 min on 16 vCPUs (Intel Xeon)."]}}